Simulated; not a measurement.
{"formula": "Pb2NbO2(SeO3)2Cl", "space_group": "P2_1", "property": "point defect", "of": {"defect": "Tl on Pb's site", "site": ["Pb", "2a", 0.1837, 0, 0.202]}, "method": {"name": "r²SCAN supercell at one k-point, searched from several starting structures in PBEsol, corrected for its size, and set against HSE06's band edges", "program": "VASP 6.6.1, with our DFT code for the band edges and the permittivity, and pydefect 0.10.1 for the correction", "known_error": "Twenty-four acceptors' levels were 0.26 eV from measured ones on average, and mostly too deep; formation energies were 0.5 eV off for Schottky and Frenkel pairs, nearly all in halides, and a like calculation of neutral oxygen vacancies was 0.8 eV off."}, "notes": ["Spin–orbit coupling is left out, and could move a level in the 6p shell of Tl by half an eV or more, though hardly one in its 6s shell.", "Only the nearest neighbours are listed, so longer bonds may be left out. In such a compound of Nb and Pb, HSE06's gap may be too wide as well as too narrow, and the levels' depths err with it. The edges' error also passes into the formation energies of charged states, and of those with a shallow or localised carrier.", "The remaining notes are on the crystal's structure and ground state.", "The gap in r²SCAN is typically 20 to 30% too narrow, by our tests."], "values": {"host_band_gap_eV": 3.59, "stable_charges": [1, -1], "further_charges_may_be_stable": true, "transition_levels": [{"charges": "+1/-1", "above_valence_band_eV": 1.05, "below_conduction_band_eV": 2.54}], "formation_energy_with_fermi_level_at_valence_band_top_eV": {"+1": 0.21, "0": 1.34, "-1": 2.32}, "formation_energy_with_fermi_level_in_mid_gap_eV": 0.52, "growth_for_these_energies": {"favours_the_defect": "most", "chemical_potentials_from_elements_at_0_K_eV": {"Tl": -1.27, "Pb": -2.08}, "in_equilibrium_with": ["Cl₂ gas at 1000 K and 1 bar", "solid Pb₃(SeO₃)₂Cl₂ (structure by analogy)", "solid PbSeO₃ from the Materials Project", "solid TlNb₃O₆(SeO₃)₂ (structure by analogy)"]}, "capture_of_a_carrier": {"charge_before": 0, "captures": "electron", "zero_phonon_line_eV": 2.62, "relaxation_energy_eV": 1.03, "mean_phonon_energy_meV": 42, "huang_rhys_factor": null, "classical_barrier_to_nonradiative_capture_eV": 0.62, "emission_peak_if_radiative_eV": 1.59, "emission_width_at_300_K_eV": 0.6}}, "structure": {"cell": {"a": 8.656, "b": 5.429, "c": 10.803, "beta": 112.31}, "sites": [["Pb", "2a", 0.1837, 0, 0.202], ["Pb", "2a", 0.3122, 0.4523, 0.5213], ["Nb", "2a", 0.342, 0.4465, 0.9302], ["Se", "2a", 0.1142, 0.9479, 0.7932], ["Se", "2a", 0.483, 0.4443, 0.2715], ["Cl", "2a", 0.1421, 0.9306, 0.4523], ["O", "2a", 0.0918, 0.3998, 0.2654], ["O", "2a", 0.1262, 0.2184, 0.8807], ["O", "2a", 0.1759, 0.7344, 0.923], ["O", "2a", 0.3185, 0.3815, 0.1267], ["O", "2a", 0.3289, 0.505, 0.7648], ["O", "2a", 0.421, 0.6967, 0.3339], ["O", "2a", 0.4383, 0.2198, 0.3672], ["O", "2a", 0.4695, 0.1415, 0.9637]], "relaxed_in": "r²SCAN", "starting_structure": "a measured one from the Crystallography Open Database"}, "ground_state": {"method": "r²SCAN", "program": "our DFT code", "energy_above_hull_meV_per_atom": 0, "magnetic_order": "none"}, "notes_on_the_results": {"notes": ["Charges from +1 to −1 were calculated, in a supercell of 56 atoms whose images lie 10.2 Å apart. There, at one mean-value k-point, away from Γ, VASP relaxed ten defect structures with PBEsol, and then, with r²SCAN, the best at each charge that the defect held. A relaxation stops, often at its first step in the second functional, once it is predicted to gain under 4 meV more in the first or 8 meV in the second, and that gain is counted. One that runs out of steps may have up to 50 meV left. The size correction (after Kumagai and Oba) uses a static permittivity of 13 to 29 by axis. Of two sites it is on the one that is lowest at a charge of −1, by 0.19 eV in PBEsol. Its other charges were started only there, and on another site its levels may differ.", "Aligned by the mean electrostatic potential, HSE06's valence-band top lies 0.47 eV below r²SCAN's, and its conduction-band bottom 0.40 eV above r²SCAN's, whose gap is 2.73 eV with the supercell's settings. These values leave out spin–orbit coupling, which hardly changes the ground state's gap. Unless it is said below, a deep level stays put while those edges move, so its depth changes by that edge's shift.", "The level (+1/−1) takes more than one electron at once, but there the charge 0 lies 0.08 eV higher, so near that a negative U isn't shown.", "At a charge of −1, it has 8 O at 2.77 to 3.35 Å and 1 Cl at 3.39 Å, where Pb had 7 O at 2.50 to 3.52 Å and 1 Cl at 2.89 Å, and lies 0.4 Å off the site. At a charge of +1, it has 5 O at 2.21 to 2.77 Å and 1 Cl at 2.63 Å, where Pb had 5 O at 2.50 to 2.92 Å and 1 Cl at 2.89 Å, and lies 0.4 Å off the site.", "At a charge of 0 the defect can capture an electron from the conduction-band bottom, which frees 2.62 eV. The atoms then move, by 6.7 amu^½ Å in mass-weighted distance, and give 1.03 eV to phonons, so the emission peaks at 1.59 eV. Of that relaxation, 0.40 eV is the correction for the cell's size, mostly for the ions' polarisation beyond it. The motion and its forces are only those within the cell. By the forces that set off that motion, the phonons' mean energy is 42 meV, and so the Huang–Rhys factor is 24. That makes the band 0.49 eV wide at half its height in the cold, and 0.60 eV at 300 K. The two states' parabolas cross 0.62 eV up, which is the classical barrier to capture without light. Any error in HSE06's gap passes into these energies. This capture is at the level (0/−1), 0.98 eV above the valence-band top and 2.62 eV below the conduction-band bottom. That isn't among the levels above, since the state at a charge of 0 misses being stable by 0.08 eV where it comes nearest. In that state, with one unpaired electron and 41% of the atoms' spin on one Tl, it has 5 O at 2.50 to 2.79 Å and 1 Cl at 2.88 Å, where Pb had 5 O at 2.50 to 2.92 Å and 1 Cl at 2.89 Å. Stiff modes rule the phonons' mean energy, and far softer ones the atoms' motion, so that Huang–Rhys factor can't be trusted. The electron is taken from its band's edge, though by this method it first traps itself in this crystal, by 0.17 eV, which would lower the zero-phonon line by as much. In our tests in GaN, this method's emission peaks were 0.15 to 0.9 eV too low.", "Cl₂ and O₂ are taken as no richer than at 1000 K and 1 bar, and all else is at 0 K. With the Fermi level less than 1.27 eV below the conduction-band bottom its energy is below zero, so it would form until it had pushed the Fermi level back."]}, "run_times": {"this_property": ["Our DFT code, r²SCAN single point (28 atoms, 24 k-points): 23 s on 4 vCPUs (AMD EPYC).", "Our DFT code, r²SCAN single point (28 atoms, 96 k-points): 22 s on 16 vCPUs (AMD EPYC).", "Our DFT code, HSE06 single point with band energies (28 atoms, 30 k-points, bands at 2 k-points): 3.6 min on 32 vCPUs (Intel Xeon).", "Our DFT code, r²SCAN single point with band energies (28 atoms, 50 k-points, bands at 4 k-points): 15 s on 16 vCPUs (AMD EPYC).", "Our DFT code, r²SCAN DFPT Γ-point phonons, permittivity and Born charges with their ground state (28 atoms, 36 k-points, further k-points of its own for the field's response): 2.9 min on 16 vCPUs (AMD EPYC).", "pydefect, finite-size charge corrections, 11 runs: 2 to 3 s each on 4 vCPUs (AMD EPYC), summing to 23 s.", "Its runs, timed or not, include those on the perfect crystal, and any on an element, but not those behind its hull of competing phases."]}}